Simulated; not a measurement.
{"formula": "TbVO4", "space_group": "I4_1/amd", "property": "the thermal expansion, the Grüneisen parameter, and the volume and bulk modulus when warm", "method": {"name": "quasi-harmonic phonons, starting from the crystal as relaxed in r²SCAN", "program": "The DFT code; the learned potential PET-OMat; the learned potential PET-MAD", "settings": {"functional": "r2SCAN", "axes": false}, "run_in": "r²SCAN", "by_quantity": ["bulk modulus: r²SCAN, Reuss's bound at 300 K", "Grüneisen parameter: r²SCAN, quasi-harmonic to first order, at 300 K", "heat capacity: r²SCAN, quasi-harmonic to first order, at constant pressure, with the electrons' part, if any, at 300 K", "linear thermal expansion: r²SCAN, quasi-harmonic to first order, at 300 K; a mean over directions", "mean linear thermal expansion: r²SCAN, quasi-harmonic to first order; a mean over directions"], "in_general": "Phonons at a few wavevectors are calculated with the crystal pulled and pushed, after relaxing it in the chosen functional. Grüneisen's relation gives the expansion, at the volume of 0 K. Further anharmonicity and magnetic disorder are left out. For 50 simple crystals at 300 K, PBEsol and r²SCAN were typically 5–10% off measurement, and one time in ten a quarter off (Adachi, 2009; Corruccini and Gniewek, 1961; others). The DFT code gives the forces and stresses. Our own scripts take the compliance and the phonons by finite differences, and sum over the modes. Learned potentials, on structures that they relaxed, usually guide the choice of wavevectors and swelling.", "caveats": ["This first-order formula was chosen here over the full quasi-harmonic one because it matched measured expansions better, and this crystal may have been among those compared.", "Our PAW files hold the 4f electrons of Tb in the core, as those of a trivalent ion, so its 4f moments and levels are left out unless a method treats that shell by name."]}, "caution": "Some of these results are doubtful; see the notes after them.", "values": {"mean_linear_thermal_expansion_at_300_K_by_r²SCAN_in_10⁻⁶/K": 3.3, "mean_linear_thermal_expansion_from_300_to_1000_K_by_r²SCAN_in_10⁻⁶/K": 4.2, "mean_Grüneisen_parameter_at_300_K_by_r²SCAN": 0.59, "thermal_pressure_coefficient_at_300_K_by_r²SCAN_in_MPa/K": 1.34, "Reuss_bulk_modulus_at_300_K_by_r²SCAN_in_GPa": "136.4 (and 140.7 at 0 K without vibrations)", "heat_capacity_at_constant_pressure_at_300_K_by_r²SCAN_in_J/(K·mol_of_atoms)": 18.6, "volume_at_300_K_with_vibrations_by_r²SCAN_in_Å³_per_atom": "13.51 (and 13.43 without them)", "mean_linear_thermal_expansion_at_300_K_in_the_full_quasi-harmonic_approximation_by_r²SCAN_in_10⁻⁶/K": 3.3, "share_of_the_positive_part_of_the_expansion_at_300_K_that_modes_with_a_negative_Grüneisen_parameter_cancel_by_r²SCAN_in_%": 30}, "structure": {"origin_choice": 2, "cell": {"a": 7.157, "c": 6.291}, "sites": [["Tb", "4a", 0, 0.75, 0.125], ["V", "4b", 0, 0.25, 0.375], ["O", "16h", 0, 0.0667, 0.2015]], "relaxed_in": "r²SCAN", "starting_structure": "a measured one from the Crystallography Open Database"}, "notes_on_the_results": {"notes": ["Thermal expansion, quasi-harmonic to first order, in the DFT code with r²SCAN. The phonons are frozen waves at 3 special wavevectors, in supercells of up to 48 atoms, with the crystal pulled and pushed by up to 0.8%. As a check, a set that samples the zone more coarsely (one special wavevector, in a supercell of 24 atoms) gives a mean coefficient of 3.4 × 10⁻⁶/K and a mean Grüneisen parameter of 0.62. Both sets were chosen from the lattice alone, since none of the learned potentials could guide the choice.", "At 300 K the mean linear coefficient is 3.3 × 10⁻⁶/K. The mean coefficient is 1.1 at 100 K, 2.5 at 200 K, 3.7 at 400 K, 4.1 at 500 K, 4.4 at 700 K, 4.6 at 1000 K and 4.7 at 1300 K, and averages 4.2 from 300 to 1000 K. The modes and the stiffness are kept as at 0 K, so a real crystal's coefficient usually rises further when hot.", "At 300 K the coefficient is the mean Grüneisen parameter, 0.59, times the heat capacity, 2.29 J/(K cm³), over three times the bulk modulus, 137.4 GPa by Reuss's bound, all at the volume that zero-point motion gives at 0 K. The first two multiply to the thermal pressure coefficient, by which the pressure rises at fixed volume: 1.34 MPa/K. The full quasi-harmonic approximation, which lets the crystal soften as it swells and here, as a simplification, takes each frequency as a straight line in the strain, gives 3.3 × 10⁻⁶/K, and in insulators tends to overshoot.", "The lowest third of the modes, at 137 cm⁻¹ on average and with 45% of their kinetic energy on Tb, have a Grüneisen parameter of 0.19, and add 0.5 × 10⁻⁶/K to the mean coefficient. For the middle third (291 cm⁻¹, 80% on O) those are 0.91 and 1.9, and for the highest (722 cm⁻¹, 80% on O) 0.84 and 0.9. In the coarser set of wavevectors the parameters differ from these by up to 0.15, and the frequencies by up to 2%.", "Modes with a negative Grüneisen parameter, which stiffen as the crystal swells, take 1.4 × 10⁻⁶/K from the mean coefficient, which is 30% of what the rest adds. In the coarser set that share is 31%. They lie at 123 cm⁻¹ on average, with 72% of their kinetic energy on O.", "Zero-point motion changes the static crystal's volume by +0.49%, and warming to 300 K by a further +0.15%, which makes 13.51 Å³ per atom. That takes the bulk modulus from the static crystal's 140.7 GPa to 136.4. The heat capacity at 300 K is 18.6 J/(K·mol of atoms) at constant volume, and 18.6 at constant pressure.", "The calculated modes' frequencies follow, in cm⁻¹ at the volume of 0 K, with each one's Grüneisen parameter under an even pressure in brackets. At q = (1/2, 0, 0), which stands for 50.0% of the zone: 36 (−3.36), 63 (0.17), 109 (1.02), 119 (0.96), 129 (2.39), 129 (2.72), 135 (−3.47), 162 (−0.04), 166 (0.17), 176 (−0.21), 180 (−0.13), 201 (0.28), 214 (1.81), 236 (1.56), 250 (2.76), 255 (2.19), 259 (1.56), 272 (1.79), 279 (−0.36), 307 (−0.19), 324 (−0.10), 337 (0.19), 343 (0.11), 385 (0.26), 409 (0.64), 442 (0.67), 464 (0.78), 488 (0.76), 788 (0.98), 813 (0.97), 834 (0.94), 848 (0.87), 871 (0.93), 896 (0.95), 903 (0.91), 924 (0.93). At q = (0, 0, 1/2), which stands for 25.0% of the zone: 2 × 68 (−0.03), 2 × 94 (0.33), 114 (−5.88), 2 × 142 (−0.69), 146 (1.51), 164 (1.16), 2 × 189 (2.80), 200 (−1.17), 223 (1.23), 2 × 250 (3.05), 262 (0.82), 278 (−0.62), 2 × 295 (1.20), 2 × 322 (0.00), 323 (−0.17), 2 × 347 (0.03), 388 (0.71), 420 (0.83), 459 (0.80), 526 (0.72), 2 × 802 (0.94), 805 (1.08), 2 × 837 (0.90), 897 (0.91), 902 (0.92), 969 (0.84). At q = (1/2, 1/2, 1/2), which stands for 25.0% of the zone: 2 × 114 (1.04), 2 × 118 (2.41), 2 × 139 (−1.46), 2 × 141 (0.79), 2 × 171 (0.59), 2 × 191 (0.71), 2 × 243 (1.00), 2 × 257 (2.04), 2 × 266 (1.63), 2 × 303 (−0.04), 2 × 335 (−0.16), 2 × 365 (0.02), 2 × 409 (0.81), 2 × 476 (0.82), 2 × 793 (1.01), 2 × 817 (0.99), 2 × 896 (0.90), 2 × 923 (0.87). Here q is in the reciprocal axes of the conventional cell.", "In DFT the crystal is stable at the wavevectors that were calculated, at the volume that it has at rest. But in the learned potential PET-OMat, which relaxes the structure in place of DFT, the crystal has an imaginary mode of 36i cm⁻¹ at rest or under a slight strain. None of the distortions that DFT tried, frozen in with nothing relaxed, lowers its energy noticeably. If it has a very soft mode after all, DFT's wavevectors miss what that adds. Left out are defects, melting and other changes of phase, and any anharmonicity beyond the modes' shift with strain."], "on_the_method": {"caveats": ["In DFT the crystal is stable at the wavevectors that were calculated, at the volume that it has at rest. But in the learned potential PET-OMat, which relaxes the structure in place of DFT, the crystal has an imaginary mode of 36i cm⁻¹ at rest or under a slight strain."]}}, "run_times": {"this_calculation": ["The learned potential PET-OMat, relaxation, and quasi-harmonic phonons in supercells (12-atom unit cell): 48 s on 4 vCPUs (Intel Xeon).", "The learned potential PET-OMat, search for soft phonons and shears in small supercells, with nothing relaxed (12-atom unit cell, 4 irreducible q-points): 20 s on 4 vCPUs (Intel Xeon).", "The learned potential PET-MAD, search for soft phonons and shears in small supercells, with nothing relaxed (12-atom unit cell, 4 irreducible q-points): 27 s on 4 vCPUs (Intel Xeon).", "r²SCAN single point, 17 runs: from 6 s (12 atoms, 144 k-points) to 23 s (24 atoms, 128 k-points) on 4 vCPUs, summing to 2.9 min.", "r²SCAN single point, 48 runs: from 11 s (24 atoms, 60 k-points) to 65 s (48 atoms, 3×3×3 k-mesh) on 16 vCPUs, summing to 21 min.", "Together these used 5.8 vCPU-hours."]}}